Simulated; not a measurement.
{"formula": "Y3Pd3Ga8", "space_group": "C2/m", "property": "Bader charges", "method": {"name": "r²SCAN, with Bader's analysis of the density", "program": "our DFT code", "known_error": "In our tests on over 100 crystals, our DFT code's and VASP's mean charges of an element differed by 0.01 e in the median, and by about 0.3 e at most, in perchlorates, where our DFT code's match a calculation with all the electrons."}, "notes": ["Sites are numbered by element in the order of the structure's list, and are given only where an element's atoms differ by 0.05 e or more.", "A Bader charge is not an oxidation state: in a salt it's usually smaller, and in an alloy it also counts how the atoms share the space.", "Our own script averages the atoms' charges, and gives any maximum of the density on a bond between two like atoms of a non-metal or metalloid to those atoms.", "Electrons between the atoms, as in an electride, count as an atom's unless the density has a maximum there."], "structure": {"cell": {"a": 15.606, "b": 4.283, "c": 9.379, "beta": 126.1}, "sites": [["Y", "2a", 0, 0, 0], ["Y", "4i", 0.294, 0, 0.2938], ["Pd", "2c", 0, 0, 0.5], ["Pd", "4i", 0.3513, 0, 0.9912], ["Ga", "4i", 0.1413, 0, 0.428], ["Ga", "4i", 0.1481, 0, 0.8668], ["Ga", "4i", 0.3447, 0, 0.7165], ["Ga", "4i", 0.4985, 0, 0.3208]], "relaxed_in": "r²SCAN", "starting_structure": "a calculated one from the Alexandria database"}, "values": {"mean_charges_e": {"Y": 1.68, "Pd": -1.1, "Ga": -0.22}, "charges_of_unlike_sites_e": {"Y1": 1.74, "Y2": 1.65, "Pd1": -0.9, "Pd2": -1.21, "Ga1": -0.38, "Ga2": -0.05, "Ga3": -0.45, "Ga4": 0.02}, "mean_basin_volumes_Å3": {"Y": 15.5, "Pd": 21.6, "Ga": 17.7}}, "ground_state": {"method": "r²SCAN", "program": "our DFT code", "energy_above_hull_meV_per_atom": 32, "magnetic_order": "none"}, "notes_on_the_results": {"notes": ["The remaining notes are on the crystal's structure and ground state.", "Another structure of this formula, one from Alexandria in space group Immm, lies 32 meV per atom below the crystal."]}, "run_times": {"this_property": ["Our DFT code, r²SCAN single point with Bader charges (14 atoms, 400 k-points): 15 s on 16 vCPUs (AMD EPYC)."]}}